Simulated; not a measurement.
{"formula": "Ti4GeSi7", "space_group": "P-1", "property": "vacancy", "of": {"defect": "Si vacancy", "site": ["Si", "2i", 0.175, 0.6223, 0.7817], "charge": 0}, "method": {"name": "r²SCAN supercell, relaxed in a fixed cell", "program": "dft", "known_error": "In 25 pure metals the vacancy's energy was 0.3 eV from the measured one on average and up to 1.1 eV off; no alloy or metallic compound was checked, and of magnetic compounds only two oxides, whose O vacancies were 0.3 and 0.9 eV too high."}, "notes": ["It is in a supercell of 96 atoms that repeats every 11.2 Å.", "In the compound the chemical potential of Si is at most its element's, and wherever it is lower, the vacancy costs less by as much.", "An element's sites are numbered in the order in which the structure lists them."], "values": {"formation_energy_with_its_atom_put_in_its_element_eV": 0.55, "the_same_with_no_atom_moved_eV": 1.15, "element_as": "Si (space group Fd-3m)", "change_of_net_moment_muB": 0.0}, "structure": {"cell": {"a": 7.152, "b": 7.91, "c": 7.931, "alpha": 89.77, "beta": 63.2, "gamma": 63.12}, "sites": [["Ti", "2i", 0.0044, 0.2903, 0.4467], ["Ti", "2i", 0.2472, 0.7085, 0.0511], ["Ti", "2i", 0.2579, 0.29, 0.9482], ["Ti", "2i", 0.4922, 0.7085, 0.553], ["Ge", "2i", 0.0746, 0.3806, 0.7202], ["Si", "2i", 0.062, 0.9993, 0.6249], ["Si", "2i", 0.175, 0.6223, 0.7817], ["Si", "2i", 0.1875, -0.0003, 0.8752], ["Si", "2i", 0.3129, 0.9994, 0.1247], ["Si", "2i", 0.3279, 0.3776, 0.2205], ["Si", "2i", 0.4295, 0.6127, 0.2782], ["Si", "2i", 0.4366, 0.0002, 0.3748]], "relaxed_in": "r²SCAN", "starting_structure": "an ordered model of a disordered alloy, made by putting other elements into a structure from the Materials Project or the Crystallography Open Database and relaxing it with the learned potential PET-OMat"}, "ground_state": {"method": "r²SCAN", "program": "dft", "energy_above_hull_meV_per_atom": 21, "magnetic_order": "none"}, "notes_on_the_results": {"notes": ["Of the sites that DFT relaxed, the cheapest is Si2.", "Relaxing moves the nearest atoms: 1 Si by 0.30 Å inwards; 1 Ge by 0.40 Å inwards; 4 Ti by 0.05 Å outwards on average. The only distance that shortens by 0.4 Å or more, to under 3.6 Å, is Ge–Si, from 3.58 to 3.15 Å.", "A learned potential (PET-OMat) gave DFT its first guesses, and found no other low minimum by pushing the atoms around this vacancy. From the undistorted crystal, DFT reached the same energy. Also relaxed: Si5, 0.01 eV higher (its largest move is Ge's 0.40 Å and its shortest new contact is Ge–Si at 3.16 Å); Si6, 0.31 eV higher (its largest move is Si's 0.41 Å and its shortest new contact is Si–Si at 3.09 Å); Si7, 0.50 eV higher (its largest move is Si's 0.16 Å); Si3, 0.51 eV higher; Si1, 0.56 eV higher; Si4, 0.58 eV higher. Part of that comparison is only on the relaxation's coarser k-points."]}, "run_times": {"this_property": ["The learned potential PET-OMat, relaxations of a supercell with a vacancy (95 atoms, 7 defect positions): 38 s on 16 vCPUs (Intel Xeon).", "r²SCAN relaxation in a fixed cell, 11 runs (12 k-points): from 56 s (95 atoms, 4 steps) to 1.7 min (95 atoms, 6 steps) on 16 vCPUs (AMD EPYC), summing to 13 min.", "r²SCAN single point, 31 runs: from 8 s (24 atoms, 48 k-points) to 4.9 min (95 atoms, 100 k-points) on 16 vCPUs (AMD EPYC), summing to 54 min.", "Together these used 18 vCPU-hours.", "Its runs, timed or not, include those on the perfect crystal, but not any shared ones behind its element's energy."]}}